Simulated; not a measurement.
{"formula": "Li2Ba2TeO6", "space_group": "R-3m", "property": "Bader charges", "method": {"name": "r²SCAN, with Bader's analysis of the density", "program": "our DFT code", "known_error": "In our tests on over 100 crystals, our DFT code's and VASP's mean charges of an element differed by 0.01 e in the median, and by about 0.3 e at most, in perchlorates, where our DFT code's match a calculation with all the electrons."}, "notes": ["A Bader charge is not an oxidation state: in a salt it's usually smaller, and in an alloy it also counts how the atoms share the space.", "Our own script averages the atoms' charges, and gives any maximum of the density on a bond between two like atoms of a non-metal or metalloid to those atoms.", "The values leave out spin–orbit coupling.", "The remaining notes are on the crystal's structure and ground state.", "The gap in r²SCAN is typically 20 to 30% too narrow, by our tests."], "structure": {"cell": {"a": 5.789, "c": 15.433}, "sites": [["Li", "6c", 0, 0, 0.4215], ["Ba", "6c", 0, 0, 0.2321], ["Te", "3a", 0, 0, 0], ["O", "18h", 0.1548, 0.8452, 0.0744]], "relaxed_in": "r²SCAN", "starting_structure": "a calculated one from the Alexandria database"}, "values": {"mean_charges_e": {"Li": 0.88, "Ba": 1.59, "Te": 3.43, "O": -1.4}, "mean_basin_volumes_Å3": {"Li": 3.0, "Ba": 23.1, "Te": 8.2, "O": 14.8}}, "ground_state": {"method": "r²SCAN", "program": "our DFT code", "energy_above_hull_meV_per_atom": 4, "magnetic_order": "none"}, "run_times": {"this_property": ["Our DFT code, r²SCAN single point with Bader charges (11 atoms, 320 k-points): 19 s on 4 vCPUs (Intel Xeon)."]}}